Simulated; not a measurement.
{"material": "amorphous Al₀.₅Hf₀.₅O₁.₂₇N₀.₃₂ on Si", "family": "amorphous insulators on silicon, germanium and other cubic channels", "design": {"channel": "Si", "host": "Hf", "guest": "Al", "share": 0.5, "nitrogen": 0.2}, "what": "one cell of amorphous Al₀.₅Hf₀.₅O₁.₂₇N₀.₃₂", "formula": "Al22Hf22N14O56", "method": "Quenched from the melt with the learned potential PET-MAD, which also gave the vibrations, and relaxed with its cell in r²SCAN (our DFT code). The gap with vibrations is from one snapshot, so its difference from the gap at rest is noisy. A gap is at Γ. It passes over one filled level for every 20 anions, and up to as many empty ones that are spread over fewer than ten atoms. The optical permittivity is from r²SCAN in VASP.", "check_against_measurements": {"summary": "This method failed its check, against internal photoemission from one group on 12 channels and photoemission from seven groups on silicon. Between channels, a change in the insulator's conduction edge over the channel's valence edge was 0.68 eV off (root mean square), where 0.5 was allowed and predicting no change gives 0.70. A change of insulator was 0.69 eV off for electrons, against 0.64, and 0.87 for holes, against 0.92. Without silica, both were about twice as far off as predicting no change. Against internal photoemission, the conduction edges of insulators other than silica lay 0.5 eV too low on silicon, on average, and 0.5 eV too high on germanium. Barriers for holes were 0.7 eV too high on average, and Al₂O₃'s and HfO₂'s on silicon 0.9 to 2.3 eV too high. Nine of the alloy channels weren't compared, SiGe among them. The channel's gap, which the barrier for electrons subtracts, is unchecked, as are the density, the permittivity and the bonds.", "properties": {}}, "caveats": ["By our own rule, a cell is partly crystallised if its cations' strongest Bragg peak is over half a perfect crystal's. Glassy ones have 0.15 to 0.4 of it, and some lie between.", "The hybrid's gaps of these glasses can miss those of real films by about 2 eV either way. Silica's is 9.9 eV against a measured 8.9 (Afanas'ev and Stesmans, 2000)."], "quench_ps": 13.8, "partly_crystallised": false, "density_g_cm3": 6.71, "optical_permittivity_zz": 3.929, "gap_ev": {"r2scan": 3.638, "hse06": 4.529, "dielectric_dependent_pbe0": 5.316, "dielectric_dependent_pbe0_with_vibrations": 4.897}, "cations": {"Al": {"anions_around": 4.455, "median_bond_angstrom": 1.834}, "Hf": {"anions_around": 6.045, "median_bond_angstrom": 2.119}}, "largest_force_left_ev_angstrom": 0.033, "structure_from_learned_potential": {"lattice_angstrom": [[11.185, 0.0, 0.0], [0.0, 11.185, 0.0], [0.0, 0.0, 11.185]], "sites_fractional": [["O", 0.7931, 0.456, 0.9191], ["O", 0.5399, 0.1914, 0.1011], ["Hf", 0.0161, 0.8453, 0.8016], ["Hf", 0.1061, 0.7317, 0.153], ["Al", 0.2285, 0.0331, 0.8349], ["O", 0.1603, 0.7276, 0.7962], ["O", 0.1828, 0.6395, 0.0063], ["Al", 0.2201, 0.2774, 0.2693], ["Al", 0.6386, 0.4247, 0.1202], ["O", 0.0903, 0.5816, 0.4327], ["Al", 0.8669, 0.6632, 0.3049], ["N", 0.2856, 0.9694, 0.4631], ["O", 0.1209, 0.9965, 0.7186], ["Al", 0.0672, 0.4831, 0.291], ["Al", 0.4226, 0.8652, 0.1325], ["Al", 0.828, 0.3696, 0.2797], ["Hf", 0.8788, 0.9352, 0.5009], ["N", 0.1837, 0.5913, 0.2389], ["Al", 0.4324, 0.5933, 0.5257], ["O", 0.8465, 0.9597, 0.3201], ["O", 0.9161, 0.2456, 0.327], ["O", 0.3637, 0.6339, 0.8465], ["Hf", 0.2924, 0.508, 0.1149], ["Hf", 0.5187, 0.6032, 0.9424], ["O", 0.1067, 0.3703, 0.173], ["N", 0.9565, 0.5531, 0.6522], ["O", 0.5907, 0.043, 0.3348], ["Al", 0.81, 0.1033, 0.8093], ["N", 0.6798, 0.9013, 0.505], ["Hf", 0.1301, 0.2934, 0.0107], ["O", 0.1201, 0.1185, 0.2601], ["N", 0.9011, 0.986, 0.8892], ["Hf", 0.4727, 0.1561, 0.2666], ["O", 0.7769, 0.0572, 0.1254], ["O", 0.5274, 0.8174, 0.2405], ["Hf", 0.6427, 0.3663, 0.845], ["Hf", 0.8133, 0.6562, 0.0059], ["N", 0.4277, 0.6188, 0.1084], ["O", 0.5638, 0.5121, 0.772], ["O", 0.3373, 0.405, 0.2602], ["N", 0.5349, 0.4113, 0.9922], ["O", 0.2639, 0.8388, 0.121], ["O", 0.7106, 0.7002, 0.3147], ["Al", 0.8619, 0.3221, 0.004], ["Hf", 0.317, 0.8604, 0.6011], ["O", 0.5483, 0.2405, 0.4238], ["O", 0.7564, 0.3662, 0.4251], ["O", 0.7394, 0.8263, 0.0438], ["N", 0.2701, 0.4034, 0.953], ["O", 0.3333, 0.9134, 0.7788], ["Hf", 0.6787, 0.8843, 0.3209], ["Hf", 0.1079, 0.4553, 0.5607], ["O", 0.5263, 0.2329, 0.8308], ["O", 0.3606, 0.1073, 0.8884], ["Hf", 0.4079, 0.2663, 0.9764], ["O", 0.996, 0.3763, 0.9248], ["O", 0.5905, 0.8758, 0.7595], ["O", 0.9315, 0.7219, 0.8941], ["O", 0.0185, 0.0412, 0.4974], ["Al", 0.0848, 0.7384, 0.4407], ["Al", 0.2792, 0.5146, 0.3685], ["O", 0.3887, 0.006, 0.2075], ["Al", 0.0321, 0.0455, 0.9765], ["O", 0.9252, 0.1948, 0.7514], ["O", 0.4659, 0.739, 0.5853], ["N", 0.7687, 0.3318, 0.1376], ["O", 0.2255, 0.2024, 0.6022], ["O", 0.7582, 0.2183, 0.9216], ["N", 0.4662, 0.8269, 0.9795], ["O", 0.6646, 0.5824, 0.1015], ["O", 0.1572, 0.3824, 0.3865], ["O", 0.1475, 0.9232, 0.9321], ["Al", 0.6612, 0.5256, 0.6489], ["Hf", 0.6222, 0.0868, 0.5263], ["Al", 0.6743, 0.1339, 0.0363], ["Hf", 0.9393, 0.0969, 0.2272], ["N", 0.4574, 0.0682, 0.6084], ["O", 0.5626, 0.4973, 0.5262], ["Al", 0.6203, 0.8503, 0.922], ["Hf", 0.2028, 0.5523, 0.8436], ["O", 0.663, 0.6935, 0.8915], ["Al", 0.8438, 0.939, 0.0379], ["O", 0.1355, 0.1458, 0.9067], ["Al", 0.6171, 0.8004, 0.6243], ["O", 0.3204, 0.1827, 0.3633], ["O", 0.7168, 0.671, 0.6225], ["O", 0.8002, 0.1232, 0.5088], ["Al", 0.6018, 0.3867, 0.417], ["Hf", 0.5443, 0.633, 0.2443], ["O", 0.9904, 0.9556, 0.1093], ["Al", 0.8798, 0.6837, 0.5964], ["O", 0.7461, 0.3963, 0.686], ["N", 0.9285, 0.6869, 0.1526], ["Hf", 0.228, 0.9784, 0.2959], ["O", 0.9711, 0.1861, 0.0627], ["O", 0.683, 0.0942, 0.709], ["O", 0.9062, 0.8359, 0.658], ["O", 0.1371, 0.4284, 0.7368], ["Hf", 0.9256, 0.4, 0.7417], ["O", 0.1848, 0.7627, 0.5568], ["O", 0.299, 0.5101, 0.5334], ["O", 0.909, 0.5023, 0.3016], ["Al", 0.8659, 0.2621, 0.4798], ["Hf", 0.2918, 0.7941, 0.9267], ["Al", 0.3275, 0.1207, 0.5175], ["O", 0.2919, 0.2278, 0.1191], ["O", 0.5861, 0.4475, 0.2725], ["O", 0.1219, 0.8297, 0.313], ["Hf", 0.0621, 0.1483, 0.6307], ["O", 0.6304, 0.0171, 0.9366], ["N", 0.9178, 0.7491, 0.4446], ["N", 0.9854, 0.318, 0.5718], ["O", 0.4128, 0.6142, 0.3705], ["Hf", 0.5084, 0.0483, 0.7837]]}, "structure_after_r2scan": {"lattice_angstrom": [[11.188, 0.153, 0.023], [0.153, 10.936, -0.215], [0.023, -0.215, 11.357]], "sites_fractional": [["O", 0.7961, 0.4548, 0.9178], ["O", 0.5471, 0.1977, 0.1075], ["Hf", 0.0101, 0.8179, 0.8015], ["Hf", 0.0907, 0.7412, 0.1497], ["Al", 0.2388, 0.0307, 0.8348], ["O", 0.1651, 0.7143, 0.7926], ["O", 0.173, 0.6397, 0.0082], ["Al", 0.2208, 0.2795, 0.2647], ["Al", 0.6389, 0.4225, 0.1227], ["O", 0.1075, 0.5823, 0.4398], ["Al", 0.8626, 0.6606, 0.3076], ["N", 0.2899, 0.98, 0.4542], ["O", 0.1778, 0.0137, 0.6917], ["Al", 0.0664, 0.4836, 0.2923], ["Al", 0.4226, 0.8465, 0.1309], ["Al", 0.8287, 0.368, 0.2824], ["Hf", 0.8754, 0.9384, 0.5049], ["N", 0.1704, 0.6015, 0.2401], ["Al", 0.4275, 0.6002, 0.5296], ["O", 0.8499, 0.9597, 0.3224], ["O", 0.9123, 0.2374, 0.3284], ["O", 0.3604, 0.6193, 0.8584], ["Hf", 0.2845, 0.5171, 0.1205], ["Hf", 0.5186, 0.6072, 0.9494], ["O", 0.1042, 0.3709, 0.172], ["N", 0.964, 0.5609, 0.6571], ["O", 0.5953, 0.0444, 0.3363], ["Al", 0.8137, 0.1013, 0.8043], ["N", 0.6765, 0.9017, 0.5046], ["Hf", 0.1338, 0.2877, 0.0131], ["O", 0.1198, 0.1167, 0.2544], ["N", 0.9015, 0.9792, 0.883], ["Hf", 0.4747, 0.1519, 0.2639], ["O", 0.7835, 0.0556, 0.1204], ["O", 0.5334, 0.8178, 0.2392], ["Hf", 0.6441, 0.3644, 0.8429], ["Hf", 0.8073, 0.645, 0.0105], ["N", 0.4204, 0.6286, 0.1187], ["O", 0.561, 0.5109, 0.7743], ["O", 0.3301, 0.4143, 0.2619], ["N", 0.541, 0.4122, 0.9929], ["O", 0.2596, 0.8439, 0.1147], ["O", 0.7061, 0.6914, 0.3234], ["Al", 0.8675, 0.3208, 0.0021], ["Hf", 0.3032, 0.8864, 0.6025], ["O", 0.5388, 0.2434, 0.431], ["O", 0.7524, 0.3668, 0.4234], ["O", 0.7377, 0.8254, 0.0399], ["N", 0.2719, 0.4002, 0.9595], ["O", 0.3472, 0.9044, 0.7899], ["Hf", 0.6825, 0.8814, 0.3225], ["Hf", 0.1177, 0.4426, 0.5602], ["O", 0.5258, 0.2337, 0.833], ["O", 0.3635, 0.1097, 0.8919], ["Hf", 0.4143, 0.2676, 0.9821], ["O", 0.0018, 0.3785, 0.9298], ["O", 0.5979, 0.8728, 0.7606], ["O", 0.9347, 0.7128, 0.9068], ["O", 0.015, 0.0419, 0.5129], ["Al", 0.0862, 0.744, 0.4363], ["Al", 0.2698, 0.5273, 0.3745], ["O", 0.3967, 0.0004, 0.202], ["Al", 0.032, 0.0404, 0.9671], ["O", 0.9298, 0.1922, 0.7516], ["O", 0.4608, 0.7477, 0.5898], ["N", 0.778, 0.3384, 0.1363], ["O", 0.2185, 0.2366, 0.577], ["O", 0.7608, 0.215, 0.9227], ["N", 0.4708, 0.8105, 0.9788], ["O", 0.6588, 0.5852, 0.1062], ["O", 0.1502, 0.3771, 0.3823], ["O", 0.1428, 0.9186, 0.9111], ["Al", 0.656, 0.5269, 0.6521], ["Hf", 0.6158, 0.0905, 0.5282], ["Al", 0.6781, 0.1331, 0.0354], ["Hf", 0.9409, 0.0892, 0.223], ["N", 0.4503, 0.0732, 0.6126], ["O", 0.5594, 0.5014, 0.5284], ["Al", 0.6213, 0.8468, 0.9198], ["Hf", 0.1991, 0.5392, 0.8509], ["O", 0.6679, 0.6843, 0.8913], ["Al", 0.8471, 0.9306, 0.0297], ["O", 0.1332, 0.1413, 0.8985], ["Al", 0.6125, 0.8013, 0.6203], ["O", 0.3213, 0.1859, 0.3539], ["O", 0.7162, 0.6693, 0.6193], ["O", 0.7924, 0.1256, 0.5104], ["Al", 0.5974, 0.3876, 0.417], ["Hf", 0.537, 0.6326, 0.2534], ["O", 0.9953, 0.9416, 0.0977], ["Al", 0.8779, 0.6824, 0.5904], ["O", 0.7485, 0.3992, 0.687], ["N", 0.9178, 0.6867, 0.1572], ["Hf", 0.2344, 0.9793, 0.2897], ["O", 0.9754, 0.1797, 0.0591], ["O", 0.6839, 0.0945, 0.7093], ["O", 0.9047, 0.8363, 0.6581], ["O", 0.1327, 0.4164, 0.7381], ["Hf", 0.9276, 0.4087, 0.7422], ["O", 0.176, 0.7833, 0.5551], ["O", 0.3025, 0.5071, 0.5346], ["O", 0.9106, 0.5008, 0.3118], ["Al", 0.8624, 0.2611, 0.4806], ["Hf", 0.2934, 0.7894, 0.9222], ["Al", 0.3279, 0.1367, 0.5102], ["O", 0.2927, 0.2252, 0.1181], ["O", 0.5826, 0.4429, 0.273], ["O", 0.1167, 0.8394, 0.3116], ["Hf", 0.0702, 0.1574, 0.6336], ["O", 0.6242, 0.0164, 0.9391], ["N", 0.9178, 0.7477, 0.4433], ["N", 0.98, 0.3201, 0.572], ["O", 0.4039, 0.6245, 0.3775], ["Hf", 0.5102, 0.0473, 0.7831]]}, "run_times": ["r²SCAN and HSE06 on the channel's crystal in our DFT code (8 atoms): 26 s on 16 vCPUs (Intel Xeon).", "melt, quench and vibrations of the glass with PET-MAD, 6 runs (114 atoms): 3,104 to 4,281 s each on 4 vCPUs (AMD EPYC).", "r²SCAN relaxation of the glass in our DFT code, 6 runs (114 atoms): 205 to 747 s each on 16 vCPUs (Intel Xeon).", "levels of the glass in our DFT code, once with HSE06 and twice with dielectric-dependent PBE0, 6 runs (114 atoms): 409 to 640 s each on 16 vCPUs (AMD EPYC).", "melt and quench of the insulator on the channel with PET-MAD, 10 runs (227 atoms): 596 to 2,962 s each on 16 vCPUs (AMD EPYC, Intel Xeon).", "r²SCAN relaxation of the stack in our DFT code, 10 runs (227 atoms): 126 to 429 s each on 16 vCPUs (AMD EPYC, Intel Xeon)."]}